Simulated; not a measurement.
{"formula": "PtAuZn6", "space_group": "R-3m", "property": "relaxed structure and formation energy", "method": {"name": "r²SCAN", "program": "dft", "known_error": "On alloys and other crystals with few anions or none in our tests, it missed measured formation enthalpies by 0.05 eV per atom and volumes by 1.5% on average. Its competing phases and elements may have used any of our builds. Put on one zero, their energies agreed within 0.13 meV per atom in nine of ten, but about one magnetic run in fifty ended in another state."}, "notes": ["A learned potential took the relaxation's first steps, and DFT finished it. No distortion of lower symmetry was looked for, except any that an order of spins or orbitals brings, so the crystal may be unstable against one.", "The values with spin–orbit coupling rest on a further run, with no atom moved. All the others leave it out.", "The hull is built from a list of measured and predicted phases of these elements, in the same method. Most of those were relaxed by a learned potential and then loosely by DFT, which in a few left the potential's cell as it was.", "In our tests the cohesive energies of 22 transition metals missed by 0.4 eV per atom on average, and a compound carries its elements' errors in proportion.", "The states at the Fermi level are averaged over about 0.1 eV.", "A label such as Zn1 counts that element's sites, in the structure's order.", "The formation energy is relative to fcc Pt, fcc Au and hcp Zn.", "Our list of phases has no other structure of this formula, so none was compared."], "structure": {"cell": {"a": 4.334, "c": 21.331}, "sites": [["Pt", "3a", 0, 0, 0], ["Au", "3b", 0, 0, 0.5], ["Zn", "6c", 0, 0, 0.1232], ["Zn", "6c", 0, 0, 0.2522], ["Zn", "6c", 0, 0, 0.3738]], "relaxed_in": "r²SCAN", "before_relaxation": {"source": "a calculated one from the Alexandria database", "space_group": "R-3m", "cell": {"a": 4.396, "c": 21.598}, "sites": [["Pt", "3a", 0, 0, 0], ["Au", "3b", 0, 0, 0.5], ["Zn", "6c", 0, 0, 0.1229], ["Zn", "6c", 0, 0, 0.2523], ["Zn", "6c", 0, 0, 0.3733]]}}, "values": {"formation_energy_eV_per_atom": -0.227, "energy_above_hull_meV_per_atom": 84, "cohesive_energy_eV_per_atom": 2.47, "band_gap_eV": 0.0, "states_at_fermi_level_per_eV_per_atom": 0.21, "unenhanced_sommerfeld_coefficient_mJ_per_K2_per_mol_of_atoms": 0.51, "density_g_per_cm3": 11.26, "volume_Å3_per_atom": 14.46, "magnetic_order": "none", "formation_energy_with_spin_orbit_eV_per_atom": -0.226, "band_gap_with_spin_orbit_eV": 0.0, "states_at_fermi_level_with_spin_orbit_per_eV_per_atom": 0.22, "dimensions_of_bonding": 3, "is_polar": false, "nearest_neighbours_Å": {"Zn–Zn": 2.59, "Pt–Zn": 2.63, "Au–Zn": 2.67}, "neighbours": {"Pt": "14 Zn (2 at 2.63, 6 at 2.65 and 6 at 3.04 Å)", "Au": "14 Zn (6 at 2.67, 2 at 2.69 and 6 at 3.10 Å)", "Zn1": "1 Pt at 2.63 Å, 10 Zn at 2.66 to 3.11 Å and 3 Au at 2.67 Å", "Zn2": "8 Zn at 2.59 to 2.75 Å, 3 Pt at 3.04 Å and 3 Au at 3.10 Å", "Zn3": "10 Zn (4 at 2.59 to 2.65 and 6 at 3.04 to 3.06 Å), 3 Pt at 2.65 Å and 1 Au at 2.69 Å"}, "lowest_mixture_of_other_formulas": [{"formula": "AuZn3", "space_group": "Pm-3n", "share_of_atoms": 0.5, "formation_energy_eV_per_atom": -0.18, "structure_is_from": "the Materials Project"}, {"formula": "PtZn3", "space_group": "I4/mmm", "share_of_atoms": 0.5, "formation_energy_eV_per_atom": -0.441, "structure_is_from": "the Materials Project"}], "energy_above_that_mixture_meV_per_atom": 84}, "notes_on_the_results": {"notes": ["No lower state came from starting with parallel or opposed spins."]}, "run_times": {"relaxation_and_ground_state": ["The learned potential PET-MAD, first guess at the structure, which DFT may not use (8 atoms): 12 s on 4 vCPUs (AMD EPYC).", "r²SCAN single point, 7 runs: from 7 s (8 atoms, 256 k-points, light settings) to 36 s (8 atoms, 864 k-points) on 4 vCPUs (Intel Xeon), summing to 1.9 min.", "r²SCAN single point, 2 runs (16 atoms, 128 k-points, spin-polarised, light settings): 22 to 25 s each on 16 vCPUs (Intel Xeon).", "r²SCAN relaxation, 2 runs (8 atoms, 4 steps): 8 s (392 k-points) and 9 s (864 k-points) on 16 vCPUs (Intel Xeon).", "r²SCAN single point with band energies (8 atoms, 500 k-points, bands at 213 k-points): 6 s on 16 vCPUs (Intel Xeon).", "r²SCAN single point with density of states (8 atoms, 196 k-points, 1,568-point k-mesh for the density of states): 20 s on 4 vCPUs (Intel Xeon).", "r²SCAN+SOC single point with density of states (8 atoms, 196 k-points, 1,568-point k-mesh for the density of states): 25 s on 16 vCPUs (Intel Xeon).", "Together these used 35 vCPU-minutes."]}}